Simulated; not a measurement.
{"series": "on several surfaces: AlMe₂Cl monomer binds at X–H and loses Me as CH₄", "what_changes": "the surface", "about": "These values are gathered from the members' own records, and the series may have further members that aren't given here. A pair of members is compared in the methods that have both. The methods disagree on it if two put it in opposite orders, each by more than any stated margin, and it's otherwise too close to tell if one is within that margin. Signs are counted likewise. A percentage is null where the mean size is within the margin. Agreement between methods doesn't show that they're right.", "quantities": [{"quantity": "the barrier from the lowest earlier minimum on the surface to the saddle, in eV"}, {"quantity": "the largest rise on the whole way from the reactants to the products, any desorption included, in eV"}, {"quantity": "the saddle's energy from the gas, in eV", "methods_and_checks": [{"for": ["AlN(10-10), with one NH₂ on each top Al and one H on each top N", "amorphous Ta₂O₅ with 4.7 OH per nm²", "hydroxylated hexagonal La₂O₃(0001), with 10.0 OH per nm²", "hydroxylated monoclinic HfO₂(001), with 7.6 bridging OH per nm²", "hydroxylated monoclinic ZrO₂(-111), with 4.5 bridging OH per nm²", "hydroxylated monoclinic ZrO₂(001), with 7.5 bridging OH per nm²", "hydroxylated α-Al₂O₃(0001), with 15.3 bridging OH per nm²"], "about": "Plane-wave PAW DFT on slabs in the DFT code, with no zero-point terms. A learned potential proposed the structures, r²SCAN+rVV10 converged them, and any other method is a single point on those. This sort of step missed our check against measurements. Against 4 measured apparent activation energies, of silanes with silica's OH and of water with Al–CH₃, with zero-point terms added, r²SCAN+rVV10 was off by 0.27 eV on average (31% of their mean size), and too low in 2. On the same structures the error was 0.26 eV (30%) in HSE06-D3(BJ), 0.28 eV (33%) in rev-vdW-DF2, 0.48 eV (56%) in RPBE. Of 5 differences over 0.3 eV between those cases, r²SCAN+rVV10 had the right sign in 3, and was off by 0.45 eV (55%) on average. One reference was measured in supercritical CO₂, and one is our slope through two measured rates. No barrier of a metal precursor, or on a nitride, was checked. As a rough test of energies, one molecule's ligand exchanges in r²SCAN+rVV10 released this share of a whole cycle's measured heat, which includes the film's condensation: 72% for Al₂O₃. RPBE has no dispersion term, so can put a state that dispersion binds, as it does a large adsorbed molecule, far too high. The methods' agreement is therefore also counted without it."}, {"for": ["α-cristobalite SiO₂(101) with 4.9 single silanols per nm²", "β-Si₃N₄(0001) with 6.0 NH₂ and 6.0 NH per nm²"], "about": "Plane-wave PAW DFT on slabs in the DFT code, with no zero-point terms. A learned potential proposed the structures, r²SCAN+rVV10 converged them, and any other method is a single point on those. This sort of step missed our check against measurements. Against 4 measured apparent activation energies, of silanes with silica's OH and of water with Al–CH₃, with zero-point terms added, r²SCAN+rVV10 was off by 0.27 eV on average (31% of their mean size), and too low in 2. On the same structures the error was 0.26 eV (30%) in HSE06-D3(BJ), 0.28 eV (33%) in rev-vdW-DF2, 0.48 eV (56%) in RPBE. Of 5 differences over 0.3 eV between those cases, r²SCAN+rVV10 had the right sign in 3, and was off by 0.45 eV (55%) on average. One reference was measured in supercritical CO₂, and one is our slope through two measured rates. No barrier of a metal precursor, or on a nitride, was checked. As a rough test of energies, one molecule's ligand exchanges in r²SCAN+rVV10 released this share of a whole cycle's measured heat, which includes the film's condensation: 72% for Al₂O₃. RPBE has no dispersion term, so can put a state that dispersion binds, as it does a large adsorbed molecule, far too high. The methods' agreement is therefore also counted without it. A value “on a cluster” is a hybrid's on the slab, corrected to the named method on a cluster that is cut from it, and so isn't independent of that hybrid's."}], "members": [{"member": "AlN(10-10), with one NH₂ on each top Al and one H on each top N", "r²SCAN+rVV10": -0.58, "HSE06-D3(BJ)": -0.61, "rev-vdW-DF2": -0.38, "RPBE": 0.59, "ωB97M-V": -0.37}, {"member": "amorphous Ta₂O₅ with 4.7 OH per nm²", "note": "Its own record lists a doubt. It lies at whichever site of one amorphous patch its own search chose, so a difference from another member can be that of their sites.", "r²SCAN+rVV10": -1.64, "HSE06-D3(BJ)": -1.62, "rev-vdW-DF2": -1.44, "RPBE": -0.52, "ωB97M-V": -1.43}, {"member": "hydroxylated hexagonal La₂O₃(0001), with 10.0 OH per nm²", "note": "Its own record lists a doubt.", "r²SCAN+rVV10": -1.91, "HSE06-D3(BJ)": -2.08, "rev-vdW-DF2": -1.6, "RPBE": -0.46, "ωB97M-V": -1.76}, {"member": "hydroxylated monoclinic HfO₂(001), with 7.6 bridging OH per nm²", "r²SCAN+rVV10": -1.86, "HSE06-D3(BJ)": -1.92, "rev-vdW-DF2": -1.53, "RPBE": -0.27, "ωB97M-V": -1.78}, {"member": "hydroxylated monoclinic ZrO₂(-111), with 4.5 bridging OH per nm²", "note": "Its own record lists a doubt. A deeper minimum, in which a bond had already parted, isn't counted.", "r²SCAN+rVV10": -1.96, "HSE06-D3(BJ)": -2.18, "rev-vdW-DF2": -1.58, "RPBE": -0.37, "ωB97M-V": -1.84}, {"member": "hydroxylated monoclinic ZrO₂(001), with 7.5 bridging OH per nm²", "r²SCAN+rVV10": -1.52, "HSE06-D3(BJ)": -1.57, "rev-vdW-DF2": -1.26, "RPBE": -0.1, "ωB97M-V": -1.37}, {"member": "hydroxylated α-Al₂O₃(0001), with 15.3 bridging OH per nm²", "r²SCAN+rVV10": -1.39, "HSE06-D3(BJ)": -1.45, "rev-vdW-DF2": -1.2, "RPBE": 0.05, "ωB97M-V": -1.23}, {"member": "α-cristobalite SiO₂(101) with 4.9 single silanols per nm²", "r²SCAN+rVV10": -0.78, "CCSD(T) on a cluster": -0.57, "HSE06-D3(BJ)": -0.79, "rev-vdW-DF2": -0.63, "RPBE": 0.05, "ωB97M-V": -0.58}, {"member": "β-Si₃N₄(0001) with 6.0 NH₂ and 6.0 NH per nm²", "r²SCAN+rVV10": -0.4, "CCSD(T) on a cluster": -0.21, "HSE06-D3(BJ)": -0.45, "rev-vdW-DF2": -0.27, "RPBE": 0.57, "ωB97M-V": -0.19}], "agreement": {"margin": 0.03, "all methods but RPBE and CCSD(T) on a cluster": {"on_each_member's_sign": {"agree": 9, "disagree": 0}, "on_each_pair's_order": {"agree": 34, "disagree": 0, "too_close_to_tell": 2}}, "all methods": {"on_each_member's_sign": {"agree": 5, "disagree": 4}, "on_each_pair's_order": {"agree": 29, "disagree": 4, "too_close_to_tell": 3}}, "HSE06-D3(BJ) against r²SCAN+rVV10": {"on_each_member's_sign": {"agree": 9, "disagree": 0}, "on_each_pair's_order": {"agree": 36, "disagree": 0}, "mean_difference": -0.07, "mean_absolute_difference_as_percent_of_the_mean_size": 5.6, "mean_absolute_difference_in_changes_between_members_as_percent_of_their_mean_size": 11.9}, "rev-vdW-DF2 against r²SCAN+rVV10": {"on_each_member's_sign": {"agree": 9, "disagree": 0}, "on_each_pair's_order": {"agree": 35, "disagree": 0, "too_close_to_tell": 1}, "mean_difference": 0.239, "mean_absolute_difference_as_percent_of_the_mean_size": 17.9, "mean_absolute_difference_in_changes_between_members_as_percent_of_their_mean_size": 14.6}, "ωB97M-V against r²SCAN+rVV10": {"on_each_member's_sign": {"agree": 9, "disagree": 0}, "on_each_pair's_order": {"agree": 35, "disagree": 0, "too_close_to_tell": 1}, "mean_difference": 0.166, "mean_absolute_difference_as_percent_of_the_mean_size": 12.4, "mean_absolute_difference_in_changes_between_members_as_percent_of_their_mean_size": 7.6}, "RPBE against r²SCAN+rVV10": {"on_each_member's_sign": {"agree": 5, "disagree": 4}, "on_each_pair's_order": {"agree": 30, "disagree": 4, "too_close_to_tell": 2}, "mean_difference": 1.29, "mean_absolute_difference_as_percent_of_the_mean_size": 96.2, "mean_absolute_difference_in_changes_between_members_as_percent_of_their_mean_size": 46.1}, "CCSD(T) on a cluster against r²SCAN+rVV10": {"on_each_member's_sign": {"agree": 2, "disagree": 0}, "on_each_pair's_order": {"agree": 1, "disagree": 0}, "mean_difference": 0.2, "mean_absolute_difference_as_percent_of_the_mean_size": 33.9, "mean_absolute_difference_in_changes_between_members_as_percent_of_their_mean_size": 5.3}}}, {"quantity": "the adsorption energy, in eV", "methods_and_checks": [{"for": ["AlN(10-10), with one NH₂ on each top Al and one H on each top N", "amorphous Ta₂O₅ with 4.7 OH per nm²", "hydroxylated hexagonal La₂O₃(0001), with 10.0 OH per nm²", "hydroxylated monoclinic HfO₂(001), with 7.6 bridging OH per nm²", "hydroxylated monoclinic ZrO₂(-111), with 4.5 bridging OH per nm²", "hydroxylated monoclinic ZrO₂(001), with 7.5 bridging OH per nm²", "hydroxylated α-Al₂O₃(0001), with 15.3 bridging OH per nm²"], "about": "Plane-wave PAW DFT on slabs in the DFT code, with no zero-point terms. A learned potential proposed the structures, r²SCAN+rVV10 converged them, and any other method is a single point on those. This sort of step missed our check against measurements. Against 4 measured apparent activation energies, of silanes with silica's OH and of water with Al–CH₃, with zero-point terms added, r²SCAN+rVV10 was off by 0.27 eV on average (31% of their mean size), and too low in 2. On the same structures the error was 0.26 eV (30%) in HSE06-D3(BJ), 0.28 eV (33%) in rev-vdW-DF2, 0.48 eV (56%) in RPBE. Of 5 differences over 0.3 eV between those cases, r²SCAN+rVV10 had the right sign in 3, and was off by 0.45 eV (55%) on average. One reference was measured in supercritical CO₂, and one is our slope through two measured rates. No barrier of a metal precursor, or on a nitride, was checked. As a rough test of energies, one molecule's ligand exchanges in r²SCAN+rVV10 released this share of a whole cycle's measured heat, which includes the film's condensation: 72% for Al₂O₃. RPBE has no dispersion term, so can put a state that dispersion binds, as it does a large adsorbed molecule, far too high. The methods' agreement is therefore also counted without it."}, {"for": ["α-cristobalite SiO₂(101) with 4.9 single silanols per nm²", "β-Si₃N₄(0001) with 6.0 NH₂ and 6.0 NH per nm²"], "about": "Plane-wave PAW DFT on slabs in the DFT code, with no zero-point terms. A learned potential proposed the structures, r²SCAN+rVV10 converged them, and any other method is a single point on those. This sort of step missed our check against measurements. Against 4 measured apparent activation energies, of silanes with silica's OH and of water with Al–CH₃, with zero-point terms added, r²SCAN+rVV10 was off by 0.27 eV on average (31% of their mean size), and too low in 2. On the same structures the error was 0.26 eV (30%) in HSE06-D3(BJ), 0.28 eV (33%) in rev-vdW-DF2, 0.48 eV (56%) in RPBE. Of 5 differences over 0.3 eV between those cases, r²SCAN+rVV10 had the right sign in 3, and was off by 0.45 eV (55%) on average. One reference was measured in supercritical CO₂, and one is our slope through two measured rates. No barrier of a metal precursor, or on a nitride, was checked. As a rough test of energies, one molecule's ligand exchanges in r²SCAN+rVV10 released this share of a whole cycle's measured heat, which includes the film's condensation: 72% for Al₂O₃. RPBE has no dispersion term, so can put a state that dispersion binds, as it does a large adsorbed molecule, far too high. The methods' agreement is therefore also counted without it. A value “on a cluster” is a hybrid's on the slab, corrected to the named method on a cluster that is cut from it, and so isn't independent of that hybrid's."}], "members": [{"member": "AlN(10-10), with one NH₂ on each top Al and one H on each top N", "r²SCAN+rVV10": -1.82, "HSE06-D3(BJ)": -1.93, "rev-vdW-DF2": -1.58, "RPBE": -0.53, "ωB97M-V": -1.81}, {"member": "amorphous Ta₂O₅ with 4.7 OH per nm²", "note": "Its own record lists a doubt. In its adsorbed state a bond of the surface's own has already changed. It lies at whichever site of one amorphous patch its own search chose, so a difference from another member can be that of their sites.", "r²SCAN+rVV10": -2.28, "HSE06-D3(BJ)": -2.37, "rev-vdW-DF2": -2.06, "RPBE": -1.23, "ωB97M-V": -2.26}, {"member": "hydroxylated hexagonal La₂O₃(0001), with 10.0 OH per nm²", "note": "Its own record lists a doubt.", "r²SCAN+rVV10": -2.82, "HSE06-D3(BJ)": -3.02, "rev-vdW-DF2": -2.51, "RPBE": -1.55, "ωB97M-V": -2.8}, {"member": "hydroxylated monoclinic HfO₂(001), with 7.6 bridging OH per nm²", "r²SCAN+rVV10": -2.28, "HSE06-D3(BJ)": -2.4, "rev-vdW-DF2": -1.92, "RPBE": -0.72, "ωB97M-V": -2.32}, {"member": "hydroxylated monoclinic ZrO₂(-111), with 4.5 bridging OH per nm²", "note": "Its own record lists a doubt. In its adsorbed state a bond of the surface's own has already changed. A deeper minimum, in which a bond had already parted, isn't counted.", "r²SCAN+rVV10": -2.68, "HSE06-D3(BJ)": -2.88, "rev-vdW-DF2": -2.33, "RPBE": -1.26, "ωB97M-V": -2.74}, {"member": "hydroxylated monoclinic ZrO₂(001), with 7.5 bridging OH per nm²", "r²SCAN+rVV10": -2.22, "HSE06-D3(BJ)": -2.36, "rev-vdW-DF2": -1.88, "RPBE": -0.69, "ωB97M-V": -2.27}, {"member": "hydroxylated α-Al₂O₃(0001), with 15.3 bridging OH per nm²", "r²SCAN+rVV10": -2.02, "HSE06-D3(BJ)": -2.13, "rev-vdW-DF2": -1.79, "RPBE": -0.66, "ωB97M-V": -2.0}, {"member": "α-cristobalite SiO₂(101) with 4.9 single silanols per nm²", "r²SCAN+rVV10": -1.44, "CCSD(T) on a cluster": -1.42, "HSE06-D3(BJ)": -1.49, "rev-vdW-DF2": -1.27, "RPBE": -0.5, "ωB97M-V": -1.4}, {"member": "β-Si₃N₄(0001) with 6.0 NH₂ and 6.0 NH per nm²", "r²SCAN+rVV10": -1.78, "CCSD(T) on a cluster": -1.79, "HSE06-D3(BJ)": -1.9, "rev-vdW-DF2": -1.6, "RPBE": -0.81, "ωB97M-V": -1.75}], "agreement": {"margin": 0.03, "all methods but RPBE and CCSD(T) on a cluster": {"on_each_member's_sign": {"agree": 9, "disagree": 0}, "on_each_pair's_order": {"agree": 33, "disagree": 1, "too_close_to_tell": 2}}, "all methods": {"on_each_member's_sign": {"agree": 9, "disagree": 0}, "on_each_pair's_order": {"agree": 26, "disagree": 5, "too_close_to_tell": 5}}, "HSE06-D3(BJ) against r²SCAN+rVV10": {"on_each_member's_sign": {"agree": 9, "disagree": 0}, "on_each_pair's_order": {"agree": 33, "disagree": 0, "too_close_to_tell": 3}, "mean_difference": -0.127, "mean_absolute_difference_as_percent_of_the_mean_size": 5.9, "mean_absolute_difference_in_changes_between_members_as_percent_of_their_mean_size": 10.6}, "rev-vdW-DF2 against r²SCAN+rVV10": {"on_each_member's_sign": {"agree": 9, "disagree": 0}, "on_each_pair's_order": {"agree": 34, "disagree": 0, "too_close_to_tell": 2}, "mean_difference": 0.267, "mean_absolute_difference_as_percent_of_the_mean_size": 12.4, "mean_absolute_difference_in_changes_between_members_as_percent_of_their_mean_size": 16.9}, "ωB97M-V against r²SCAN+rVV10": {"on_each_member's_sign": {"agree": 9, "disagree": 0}, "on_each_pair's_order": {"agree": 34, "disagree": 0, "too_close_to_tell": 2}, "mean_difference": -0.00111, "mean_absolute_difference_as_percent_of_the_mean_size": 1.5, "mean_absolute_difference_in_changes_between_members_as_percent_of_their_mean_size": 8.2}, "RPBE against r²SCAN+rVV10": {"on_each_member's_sign": {"agree": 9, "disagree": 0}, "on_each_pair's_order": {"agree": 27, "disagree": 4, "too_close_to_tell": 5}, "mean_difference": 1.27, "mean_absolute_difference_as_percent_of_the_mean_size": 58.9, "mean_absolute_difference_in_changes_between_members_as_percent_of_their_mean_size": 53.1}, "CCSD(T) on a cluster against r²SCAN+rVV10": {"on_each_member's_sign": {"agree": 2, "disagree": 0}, "on_each_pair's_order": {"agree": 1, "disagree": 0}, "mean_difference": 0.005, "mean_absolute_difference_as_percent_of_the_mean_size": 0.9, "mean_absolute_difference_in_changes_between_members_as_percent_of_their_mean_size": 8.8}}}, {"quantity": "the reaction energy, in eV", "methods_and_checks": [{"for": ["AlN(10-10), with one NH₂ on each top Al and one H on each top N", "amorphous Ta₂O₅ with 4.7 OH per nm²", "hydroxylated hexagonal La₂O₃(0001), with 10.0 OH per nm²", "hydroxylated monoclinic HfO₂(001), with 7.6 bridging OH per nm²", "hydroxylated monoclinic ZrO₂(-111), with 4.5 bridging OH per nm²", "hydroxylated monoclinic ZrO₂(001), with 7.5 bridging OH per nm²", "hydroxylated α-Al₂O₃(0001), with 15.3 bridging OH per nm²"], "about": "Plane-wave PAW DFT on slabs in the DFT code, with no zero-point terms. A learned potential proposed the structures, r²SCAN+rVV10 converged them, and any other method is a single point on those. This sort of step missed our check against measurements. Against 4 measured apparent activation energies, of silanes with silica's OH and of water with Al–CH₃, with zero-point terms added, r²SCAN+rVV10 was off by 0.27 eV on average (31% of their mean size), and too low in 2. On the same structures the error was 0.26 eV (30%) in HSE06-D3(BJ), 0.28 eV (33%) in rev-vdW-DF2, 0.48 eV (56%) in RPBE. Of 5 differences over 0.3 eV between those cases, r²SCAN+rVV10 had the right sign in 3, and was off by 0.45 eV (55%) on average. One reference was measured in supercritical CO₂, and one is our slope through two measured rates. No barrier of a metal precursor, or on a nitride, was checked. As a rough test of energies, one molecule's ligand exchanges in r²SCAN+rVV10 released this share of a whole cycle's measured heat, which includes the film's condensation: 72% for Al₂O₃. RPBE has no dispersion term, so can put a state that dispersion binds, as it does a large adsorbed molecule, far too high. The methods' agreement is therefore also counted without it."}, {"for": ["α-cristobalite SiO₂(101) with 4.9 single silanols per nm²", "β-Si₃N₄(0001) with 6.0 NH₂ and 6.0 NH per nm²"], "about": "Plane-wave PAW DFT on slabs in the DFT code, with no zero-point terms. A learned potential proposed the structures, r²SCAN+rVV10 converged them, and any other method is a single point on those. This sort of step missed our check against measurements. Against 4 measured apparent activation energies, of silanes with silica's OH and of water with Al–CH₃, with zero-point terms added, r²SCAN+rVV10 was off by 0.27 eV on average (31% of their mean size), and too low in 2. On the same structures the error was 0.26 eV (30%) in HSE06-D3(BJ), 0.28 eV (33%) in rev-vdW-DF2, 0.48 eV (56%) in RPBE. Of 5 differences over 0.3 eV between those cases, r²SCAN+rVV10 had the right sign in 3, and was off by 0.45 eV (55%) on average. One reference was measured in supercritical CO₂, and one is our slope through two measured rates. No barrier of a metal precursor, or on a nitride, was checked. As a rough test of energies, one molecule's ligand exchanges in r²SCAN+rVV10 released this share of a whole cycle's measured heat, which includes the film's condensation: 72% for Al₂O₃. RPBE has no dispersion term, so can put a state that dispersion binds, as it does a large adsorbed molecule, far too high. The methods' agreement is therefore also counted without it. A value “on a cluster” is a hybrid's on the slab, corrected to the named method on a cluster that is cut from it, and so isn't independent of that hybrid's."}], "members": [{"member": "AlN(10-10), with one NH₂ on each top Al and one H on each top N", "note": "In RPBE another of its products lies lower.", "r²SCAN+rVV10": -2.87, "HSE06-D3(BJ)": -3.02, "rev-vdW-DF2": -2.61, "RPBE": -1.65, "ωB97M-V": -2.87}, {"member": "amorphous Ta₂O₅ with 4.7 OH per nm²", "note": "Its own record lists a doubt. It lies at whichever site of one amorphous patch its own search chose, so a difference from another member can be that of their sites.", "r²SCAN+rVV10": -3.46, "HSE06-D3(BJ)": -3.46, "rev-vdW-DF2": -3.21, "RPBE": -2.64, "ωB97M-V": -3.4}, {"member": "hydroxylated hexagonal La₂O₃(0001), with 10.0 OH per nm²", "note": "Its own record lists a doubt.", "r²SCAN+rVV10": -3.73, "HSE06-D3(BJ)": -3.84, "rev-vdW-DF2": -3.45, "RPBE": -2.76, "ωB97M-V": -3.68}, {"member": "hydroxylated monoclinic HfO₂(001), with 7.6 bridging OH per nm²", "r²SCAN+rVV10": -3.9, "HSE06-D3(BJ)": -3.96, "rev-vdW-DF2": -3.56, "RPBE": -2.69, "ωB97M-V": -3.94}, {"member": "hydroxylated monoclinic ZrO₂(-111), with 4.5 bridging OH per nm²", "note": "Its own record lists a doubt. A deeper minimum, in which a bond had already parted, isn't counted.", "r²SCAN+rVV10": -3.53, "HSE06-D3(BJ)": -3.74, "rev-vdW-DF2": -3.21, "RPBE": -2.48, "ωB97M-V": -3.49}, {"member": "hydroxylated monoclinic ZrO₂(001), with 7.5 bridging OH per nm²", "r²SCAN+rVV10": -3.86, "HSE06-D3(BJ)": -3.91, "rev-vdW-DF2": -3.53, "RPBE": -2.64, "ωB97M-V": -3.88}, {"member": "hydroxylated α-Al₂O₃(0001), with 15.3 bridging OH per nm²", "r²SCAN+rVV10": -3.07, "HSE06-D3(BJ)": -3.14, "rev-vdW-DF2": -2.84, "RPBE": -2.02, "ωB97M-V": -3.06}, {"member": "α-cristobalite SiO₂(101) with 4.9 single silanols per nm²", "r²SCAN+rVV10": -2.84, "CCSD(T) on a cluster": -2.85, "HSE06-D3(BJ)": -2.77, "rev-vdW-DF2": -2.61, "RPBE": -2.04, "ωB97M-V": -2.77}, {"member": "β-Si₃N₄(0001) with 6.0 NH₂ and 6.0 NH per nm²", "r²SCAN+rVV10": -2.21, "HSE06-D3(BJ)": -2.31, "rev-vdW-DF2": -1.98, "RPBE": -1.09, "ωB97M-V": -2.21}], "agreement": {"margin": 0.03, "all methods but RPBE and CCSD(T) on a cluster": {"on_each_member's_sign": {"agree": 9, "disagree": 0}, "on_each_pair's_order": {"agree": 33, "disagree": 0, "too_close_to_tell": 3}}, "all methods": {"on_each_member's_sign": {"agree": 9, "disagree": 0}, "on_each_pair's_order": {"agree": 29, "disagree": 4, "too_close_to_tell": 3}}, "HSE06-D3(BJ) against r²SCAN+rVV10": {"on_each_member's_sign": {"agree": 9, "disagree": 0}, "on_each_pair's_order": {"agree": 35, "disagree": 0, "too_close_to_tell": 1}, "mean_difference": -0.0756, "mean_absolute_difference_as_percent_of_the_mean_size": 2.8, "mean_absolute_difference_in_changes_between_members_as_percent_of_their_mean_size": 14.4}, "rev-vdW-DF2 against r²SCAN+rVV10": {"on_each_member's_sign": {"agree": 9, "disagree": 0}, "on_each_pair's_order": {"agree": 33, "disagree": 0, "too_close_to_tell": 3}, "mean_difference": 0.274, "mean_absolute_difference_as_percent_of_the_mean_size": 8.4, "mean_absolute_difference_in_changes_between_members_as_percent_of_their_mean_size": 7.9}, "ωB97M-V against r²SCAN+rVV10": {"on_each_member's_sign": {"agree": 9, "disagree": 0}, "on_each_pair's_order": {"agree": 35, "disagree": 0, "too_close_to_tell": 1}, "mean_difference": 0.0189, "mean_absolute_difference_as_percent_of_the_mean_size": 1.0, "mean_absolute_difference_in_changes_between_members_as_percent_of_their_mean_size": 6.8}, "RPBE against r²SCAN+rVV10": {"on_each_member's_sign": {"agree": 9, "disagree": 0}, "on_each_pair's_order": {"agree": 30, "disagree": 3, "too_close_to_tell": 3}, "mean_difference": 1.05, "mean_absolute_difference_as_percent_of_the_mean_size": 32.1, "mean_absolute_difference_in_changes_between_members_as_percent_of_their_mean_size": 28.6}}}]}